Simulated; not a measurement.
{"formula": "Zr4FeSe", "space_group": "Pnma", "property": "magnetic ground state among collinear orders", "method": {"name": "r²SCAN", "program": "dft", "known_error": "On metals of V to Ni other than oxides and halides in our tests, it told rightly whether a magnet has a net moment or is an antiferromagnet in 82 of 96, made strong magnets' net moments 14% too large on average, and gave moments to 13 of 22 that have no magnetic order. Its competing phases and elements may have used any of our builds. Put on one zero, their energies agreed within 0.13 meV per atom in nine of ten, but about one magnetic run in fifty ended in another state."}, "notes": ["The moments are spins alone, and a site's is that within a sphere whose radius is about 0.4 of its atom's shortest bond.", "A label such as Zr1 counts that element's sites, in the structure's order.", "Plain r²SCAN's moments in the antiferromagnetic metals that we tested were about right where the measured ones are large, but 1 to 2 μB too high where those are about 2 μB or less. Plain r²SCAN also gives moments, small or large, to many metals that have no magnetic order."], "caution": "Some of these results are doubtful; see the notes after them.", "structure": {"cell": {"a": 7.518, "b": 3.612, "c": 17.277}, "sites": [["Zr", "4c", 0.0095, 0.25, 0.2213], ["Zr", "4c", 0.0186, 0.25, 0.9288], ["Zr", "4c", 0.1299, 0.25, 0.4443], ["Zr", "4c", 0.1557, 0.25, 0.6504], ["Fe", "4c", 0.235, 0.25, 0.05], ["Se", "4c", 0.2825, 0.25, 0.8111]], "relaxed_in": "r²SCAN", "starting_structure": "a calculated one from the Alexandria database"}, "values": {"magnetic_order": "antiferromagnetic", "kind_of_order_is_decided_in_this_method": true, "net_moment_μB_per_formula_unit": 0.0, "site_moments_μB": {"Zr1": [0.05, -0.05, 0.0], "Zr2": [0.06, -0.06], "Zr3": [0.13, -0.13], "Zr4": [0.14, -0.14], "Fe": [1.94, -1.94, 1.9, -1.9]}, "list_of_orders": [{"order": "the ground state's order (spins opposed in none of the Fe–Fe pairs at 3.60 Å, all at 4.41 Å, none at 4.68 Å and half at 7.84 Å)", "energy_meV_per_magnetic_atom": -21}, {"order": "spins opposed in none of the Fe–Fe pairs at 3.60 Å, all at 4.41 Å, all at 4.68 Å and none at 7.84 Å", "energy_meV_per_magnetic_atom": -1.3}, {"order": "parallel spins", "energy_meV_per_magnetic_atom": 0}, {"order": "spins opposed in none of the Fe–Fe pairs at 3.60 Å, half at 4.41 Å, half at 4.68 Å and half at 7.84 Å", "energy_meV_per_magnetic_atom": 2.8}, {"order": "spins opposed in all of the Fe–Fe pairs at 3.60 Å, half at 4.41 Å, half at 4.68 Å and half at 7.84 Å", "energy_meV_per_magnetic_atom": 72}]}, "ground_state": {"method": "r²SCAN", "program": "dft", "energy_above_hull_meV_per_atom": 78}, "notes_on_the_results": {"notes": ["By their coarse meshes of k-points, the list's energies can be several meV off.", "Spins are parallel out to 3.61 Å, and opposed in all of the Fe–Fe pairs at 4.33 Å and in none at 4.70 Å.", "This is the lowest state found from 16 collinear starts. The list's distances and energies, per Fe, are from rougher runs with fewer k-points, on the structure relaxed from parallel spins. With the two compared states relaxed and with the full k-points, this state lies 28 meV per Fe below parallel spins. The list leaves out further states, from +3.1 up."]}}